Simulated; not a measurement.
{"formula": "CaP2S6", "space_group": "C2/c", "property": "band gap", "method": {"name": "HSE06, without phonons or spin–orbit coupling, but for the values that name the coupling", "program": "dft", "known_error": "In our tests on 150 semiconductors to which it gave 1 to 4 eV, HSE06 missed the measured gap by 0.3 eV on average, and was up to about 1 eV too narrow in ionic ones."}, "notes": ["Coordinates of k are in the reciprocal axes of the conventional cell."], "structure": {"cell": {"a": 12.207, "b": 12.173, "c": 5.93, "beta": 103.18}, "sites": [["Ca", "4e", 0, 0.1313, 0.25], ["P", "8f", 0.21, 0.4216, 0.2524], ["S", "8f", 0.1209, 0.0803, 0.6998], ["S", "8f", 0.134, 0.2908, 0.0971], ["S", "8f", 0.1469, 0.434, 0.5568]], "relaxed_in": "r²SCAN", "starting_structure": "a calculated one from the Alexandria database"}, "values": {"band_gap_eV": 3.11, "gap_type": "direct", "valence_top_at": "zone-boundary point k = (0, 1, 0)", "conduction_bottom_at": "zone-boundary point k = (0, 1, 0)", "least_direct_gap_eV": 3.11, "band_gap_with_spin_orbit_eV": 3.11}, "ground_state": {"method": "r²SCAN", "program": "dft", "energy_above_hull_meV_per_atom": 90, "band_gap_eV": 2.43, "magnetic_order": "none"}, "notes_on_the_results": {"notes": ["Spin–orbit coupling doesn't change the gap in r²SCAN on this structure, and so is taken not to change HSE06's."]}, "run_times": {"this_property": ["HSE06 single point with band energies (18 atoms, 24 k-points, bands at 4 k-points): 23 s on 16 vCPUs (AMD EPYC).", "r²SCAN+SOC single point with band energies (18 atoms, 24 k-points, with a search for the band edges over many further k-points): 14 s on 16 vCPUs (AMD EPYC).", "Together these used 9.9 vCPU-minutes.", "Of these, the runs added for a study of the band edges with spin–orbit coupling (methods run: r²SCAN+SOC) used 3.7 vCPU-minutes.", "A calculation may also rest on runs that weren't added for it."]}}